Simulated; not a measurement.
{"formula": "NaFeP2O7", "space_group": "P2_1/c", "property": "electric field gradients and quadrupole couplings", "method": {"name": "r²SCAN+U (U = 2.5 eV on Fe)", "program": "dft", "known_error": "In our tests on 74 crystals, none a known magnet or with a U, 83 quadrupole couplings lay typically 10% from the measured ones, but small ones can be far off, and in four salts with nearly degenerate d orbitals Fe's Mössbauer splittings were mostly 1.6 to 3 times too large."}, "notes": ["The gradients are for atoms at rest. Vzz is the tensor's principal value of largest size. A coupling is the size of eQVzz/h, for the isotope's tabulated quadrupole moment Q (Stone, IAEA, INDC(NDS)-0833, 2021). A site's number counts its element's sites in the structure's order.", "The gradients are those of the magnetic state, whose order, uneven filling of the orbitals or slight distortion can give a site a gradient or an asymmetry that the structure's symmetry forbids. Where it makes a site's atoms differ, the largest is given. An NQR line leaves out the hyperfine field of that order, which would split it.", "The remaining notes are on the crystal's structure and ground state.", "In our tests on oxides, the gap in r²SCAN with a U missed measured ones by 0.5 eV on average, and was about as often too wide as too narrow.", "r²SCAN+U can choose the wrong magnetic order, or give one to a crystal that really has none."], "values": {"sites": {"Na": {"Vzz_1e21_V_per_m2": -1.03, "asymmetry": 0.33, "Vzz_axis": "towards a neighbouring O", "isotope": "23Na", "quadrupole_coupling_size_MHz": 2.59, "highest_NQR_line_MHz": 1.32}, "Fe": {"Vzz_1e21_V_per_m2": -0.59, "asymmetry": 0.42}, "P1": {"Vzz_1e21_V_per_m2": 5.91, "asymmetry": 0.15}, "P2": {"Vzz_1e21_V_per_m2": 5.43, "asymmetry": 0.13}, "O1": {"Vzz_1e21_V_per_m2": 9.98, "asymmetry": 0.2, "isotope": "17O", "quadrupole_coupling_size_MHz": 6.18, "highest_NQR_line_MHz": 1.84}, "O2": {"Vzz_1e21_V_per_m2": 8.63, "asymmetry": 0.5, "isotope": "17O", "quadrupole_coupling_size_MHz": 5.34, "highest_NQR_line_MHz": 1.54}, "O3": {"Vzz_1e21_V_per_m2": 9.0, "asymmetry": 0.35, "isotope": "17O", "quadrupole_coupling_size_MHz": 5.57, "highest_NQR_line_MHz": 1.63}, "O4": {"Vzz_1e21_V_per_m2": 9.11, "asymmetry": 0.36, "isotope": "17O", "quadrupole_coupling_size_MHz": 5.64, "highest_NQR_line_MHz": 1.65}, "O5": {"Vzz_1e21_V_per_m2": 10.2, "asymmetry": 0.17, "isotope": "17O", "quadrupole_coupling_size_MHz": 6.32, "highest_NQR_line_MHz": 1.89}, "O6": {"Vzz_1e21_V_per_m2": 13.0, "asymmetry": 0.46, "isotope": "17O", "quadrupole_coupling_size_MHz": 8.04, "highest_NQR_line_MHz": 2.32}, "O7": {"Vzz_1e21_V_per_m2": 9.16, "asymmetry": 0.57, "isotope": "17O", "quadrupole_coupling_size_MHz": 5.67, "highest_NQR_line_MHz": 1.61}}}, "structure": {"cell": {"a": 7.348, "b": 7.889, "c": 9.612, "beta": 111.89}, "sites": [["Na", "4e", 0.2121, 0.0217, 0.2088], ["Fe", "4e", 0.2411, 0.0083, 0.7501], ["P", "4e", 0.173, 0.7124, 0.955], ["P", "4e", 0.4259, 0.2459, 0.0433], ["O", "4e", 0.0334, 0.5848, 0.8523], ["O", "4e", 0.1343, 0.6058, 0.3969], ["O", "4e", 0.1947, 0.7048, 0.118], ["O", "4e", 0.3118, 0.2176, 0.8774], ["O", "4e", 0.3179, 0.1338, 0.6065], ["O", "4e", 0.3763, 0.6541, 0.9402], ["O", "4e", 0.486, 0.0835, 0.1349]], "relaxed_in": "r²SCAN+U (U = 2.5 eV on Fe)", "starting_structure": "a measured one from the Crystallography Open Database"}, "ground_state": {"method": "r²SCAN+U", "program": "dft", "energy_above_hull_meV_per_atom": 0, "magnetic_order": "antiferromagnetic"}, "run_times": {"this_property": ["r²SCAN+U single point with electric field gradients (44 atoms, 80 k-points, spin-polarised): 92 s on 16 vCPUs (AMD EPYC)."]}}